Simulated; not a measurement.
{"formula": "Sr2GaTaO6", "space_group": "I4/m", "property": "point defect", "of": {"defect": "Mg on Ga's site"}, "method": {"name": "r²SCAN supercell at one k-point, searched from several starting structures in PBEsol, relaxed in VASP, given its energies by single points in our DFT code, corrected for its size, and set against HSE06's band edges", "program": "VASP 6.6.1 for the supercells' structures, with our DFT code for their energies, our DFT code for the band edges and the permittivity, and pydefect 0.10.1 for the correction", "known_error": "Twenty-four acceptors' levels were 0.26 eV from measured ones on average, and mostly too deep, and localised holes were up to 0.8 eV too deep; formation energies were 0.5 eV off for Schottky and Frenkel pairs, nearly all in halides, and a like calculation of neutral oxygen vacancies was 0.8 eV off. All those tests but the oxygen vacancies' had VASP's energies for the supercells, and not our DFT code's. The cells weren't relaxed again in our DFT code, which would usually change the energies only slightly. A capture's relaxation and emission peak are more sensitive to that."}, "notes": ["Charges from +1 to −1 were calculated, in a supercell of 60 atoms whose images lie 9.6 Å apart. There, at one mean-value k-point, away from Γ, VASP relaxed nine defect structures with PBEsol, and then, with r²SCAN, the best at each charge that the defect held. A relaxation stops, often at its first step in the second functional, once it is predicted to gain under 4 meV more in the first or 8 meV in the second, and that gain is counted. One that runs out of steps may have up to 50 meV left. The size correction (after Kumagai and Oba) uses a static permittivity of 25 to 27 by axis.", "The remaining notes are on the crystal's structure and ground state.", "In a wide-gap oxide of Ti, V, Nb, Ta, Mo or W, the gap in r²SCAN is typically 0 to 15% below the measured edge of absorption, by our tests.", "With spin–orbit coupling a gap in r²SCAN is usually too narrow, so it needn't be nearer the real one than the gap without."], "caution": "Some of these results are doubtful; see the notes after them.", "values": {"host_band_gap_eV": 5.66, "stable_charges": [1, 0, -1], "transition_levels": [{"charges": "+1/0", "above_valence_band_eV": null, "below_conduction_band_eV": null}, {"charges": "0/-1", "above_valence_band_eV": 0.58, "below_conduction_band_eV": 5.08, "kind": "hole localised at the defect"}], "formation_energy_with_fermi_level_at_valence_band_top_eV": {"+1": null, "0": 1.5, "-1": 2.08}, "formation_energy_with_fermi_level_in_mid_gap_eV": -0.75, "growth_for_these_energies": {"favours_the_defect": "most", "chemical_potentials_from_elements_at_0_K_eV": {"Mg": -5.0, "Ga": -4.01}, "in_equilibrium_with": ["O₂ gas at 1000 K and 1 bar", "solid Sr₃Ga₄O₉ from the Materials Project", "solid Sr₄GaTaO₈ (structure by analogy)", "solid Sr₃MgTa₂O₉ from our own calculations"]}, "unpaired_electrons": {"+1": null, "0": 1, "-1": 0}, "capture_of_a_carrier": {"charge_before": 0, "captures": "electron", "zero_phonon_line_eV": 5.09, "relaxation_energy_eV": 1.2, "mean_phonon_energy_meV": 52, "huang_rhys_factor": 23.1, "classical_barrier_to_nonradiative_capture_eV": 3.15, "emission_peak_if_radiative_eV": 3.89, "emission_width_at_300_K_eV": 0.67}}, "structure": {"cell": {"a": 5.561, "c": 7.927}, "sites": [["Sr", "4d", 0, 0.5, 0.25], ["Ga", "2a", 0, 0, 0], ["Ta", "2b", 0, 0, 0.5], ["O", "4e", 0, 0, 0.2503], ["O", "8h", 0.2222, 0.2777, 0]], "relaxed_in": "r²SCAN", "starting_structure": "a measured one from the Crystallography Open Database"}, "ground_state": {"method": "r²SCAN", "program": "our DFT code", "energy_above_hull_meV_per_atom": 0, "magnetic_order": "none"}, "notes_on_the_results": {"notes": ["Aligned by the mean electrostatic potential, HSE06's valence-band top lies 0.76 eV below r²SCAN's, and its conduction-band bottom 0.32 eV above r²SCAN's, whose gap is 4.59 eV with the supercell's settings. These values leave out spin–orbit coupling, which narrows the ground state's gap by 0.11 eV. Unless it is said below, a deep level stays put while those edges move, so its depth changes by that edge's shift.", "The formation energies and levels are from single points in our DFT code with r²SCAN, at the same k-point, on the structures that VASP relaxed: the perfect cell's and the defect's at charges of +1 and −1, and also as the trapped hole distorts it. The elements' energies are our DFT code's too, as the chemical potentials are. The structures, the spins, the orbitals that decide which states count and the relaxation that follows a capture are VASP's. So are r²SCAN's own gap and band edges above, and the energy by which the perfect crystal traps a carrier, which therefore compares only roughly with the energies here.", "The level (+1/0) isn't settled, since if the localised hole comes out too deep, it comes out too near the valence band. At the level (0/−1) the hole is localised on a single O (one with 1 Mg, 4 Sr and 1 Ta neighbours). Its energy is taken from the orbital that it empties, in the distorted cell with that orbital filled, since r²SCAN would spread it out, and moves with the valence-band top from r²SCAN to HSE06.", "At a charge of −1, it has 6 O at 2.02 Å, where Ga had 6 O at 1.98 Å. At a charge of +1, it has 6 O at 1.93 to 2.04 Å, where Ga had 6 O at 1.98 Å, and 2 O atoms have moved 0.6 to 0.8 Å off their sites, and two O have formed a bond of 1.55 Å. At a charge of 0 the defect has the localised hole. 64% of its orbital is on one O, with 19% in all on two more O nearby. The first O's bond to Ta, of 1.94 Å, lengthens by 0.13 Å, its bond to Mg, of 2.02 Å, lengthens by 0.02 Å, and its 4 bonds to Sr, of 2.74 to 2.78 Å, lengthen by between 0.04 and 0.10 Å. Farther out, two O at 2.78 Å move most, by 0.17 Å.", "At a charge of 0 the defect can capture an electron from the conduction-band bottom, which frees 5.09 eV. The atoms then move, by 2.9 amu^½ Å in mass-weighted distance, and give 1.20 eV to phonons, so the emission peaks at 3.89 eV. Of that relaxation, 0.40 eV is the correction for the cell's size, mostly for the ions' polarisation beyond it. The motion and its forces are only those within the cell. By the forces that set off that motion, the phonons' mean energy is 52 meV, and so the Huang–Rhys factor is 23. That makes the band 0.59 eV wide at half its height in the cold, and 0.67 eV at 300 K. The two states' parabolas cross 3.2 eV up, which is the classical barrier to capture without light. Any error in HSE06's gap passes into these energies. Stiff modes rule the phonons' mean energy, so the Huang–Rhys factor is a lower bound. The electron is taken from its band's edge, though by this method it first traps itself in this crystal, by 0.56 eV, which would lower the zero-phonon line by as much. In our tests in GaN, this method's emission peaks were 0.15 to 0.9 eV too low.", "By this method a hole also traps itself in the perfect crystal, by 0.38 eV, so no more than the rest of its depth binds it to the defect.", "O₂ is taken as no richer than at 1000 K and 1 bar, and all else is at 0 K. With the Fermi level less than 3.58 eV below the conduction-band bottom its energy is below zero, so it would form until it had pushed the Fermi level back.", "The charge 0 is stable by only 0.21 eV, which is within this method's error, so it may not be stable at all. This Mg has no valence electron left to give once the defect's charge is −1, so at +1 the further holes are on the host's atoms. Only the nearest neighbours are listed, so longer bonds may be left out. In such a compound of Ta, HSE06's gap may be too wide as well as too narrow, and the levels' depths err with it. The edges' error also passes into the formation energies of charged states, and of those with a shallow or localised carrier.", "With two or more holes, this defect may have a lower structure than the search found, since two O atoms can then bond, and not every pair was tried. So the values that this is likeliest to change aren't given, and the others are for the structures that were found.", "At one or more charges, the potentials at the distant atoms, on which the correction for the supercell's size is aligned, disagree among themselves. So that correction is unusually uncertain there, and the values that it's likeliest to spoil aren't given."]}, "run_times": {"this_property": ["Our DFT code, HSE06 single point with band energies (10 atoms, 4×4×4 k-mesh, bands at 3 k-points): 24 s on 16 vCPUs (AMD EPYC).", "Our DFT code, r²SCAN single point with band energies, 2 runs (10 atoms, 6×6×6 k-mesh): 11 s (bands at 4 k-points) and 19 s (bands at 16 k-points) on 4 vCPUs.", "Our DFT code, r²SCAN DFPT Γ-point phonons, permittivity and Born charges with their ground state (10 atoms, 4×4×4 k-mesh, further k-points of its own for the field's response): 21 s on 16 vCPUs (Intel Xeon).", "pydefect, finite-size charge corrections, 13 runs: 2 to 3 s each on 4 vCPUs (AMD EPYC), summing to 31 s.", "Our DFT code, r²SCAN single point, 4 runs (60 atoms, 1 k-point): from 25 s (charged cell) to 30 s on 4 vCPUs (Intel Xeon), summing to 1.8 min.", "Its runs, timed or not, include those on the perfect crystal, and any on an element, but not those behind its hull of competing phases."]}}